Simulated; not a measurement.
{"material": "amorphous SiO₂/largely crystalline HfO₂ with an oxide layer of 50% Ce and 50% Nb", "family": "dipole layers between amorphous silica and largely crystalline hafnia", "design": {"dopant": "Nb", "codopant": "Ce", "share": 50}, "added_cations_1e14_per_cm2": {"Ce": 3.63, "Nb": 3.63}, "method": "Learned potentials made this structure. NEP89 quenched the two films, and PET-MAD relaxed them, and then, with every mass set to 25 u, melted the middle of the stack at 5000 K, held it at 3200 K for 4.5 ps, cooled it to 1400 K in 9 ps and then to 100 K, and relaxed it. r²SCAN at 500 eV (PAW, Γ point, dipole correction) then relaxed it for up to 12 steps, towards 0.12 eV/Å. Atoms tagged 0 stayed where the potentials put them, and those tagged 2 moved as one body. The undoped stacks' and crystalline oxides' values were calculated beforehand in the DFT code, with the same PAW files. A threshold shift is the vacuum step of a blank, which is the same stack with a layer of HfO₂, less this stack's.", "check_against_measurements": "This method missed its check: for six elements, differences between mean shifts were 0.32 V off, where 0.25 was allowed and predicting no change gives 0.44. That supports a large change's direction, and not its size. The other quantities are unchecked. No measured shift was compared for Ce. No measured shift was compared for Nb.", "limits": "There is no silicon channel, gate metal or fixed charge, and the layer was put at the interface by hand. The potentials have no explicit long-range electrostatics. PET-MAD's energies favour large dipoles more than r²SCAN's do, so it probably exaggerates differences between layers. The slab's free faces can set its gap. The melt's height is fixed by an assumed volume for each oxide, which the added thickness mostly repeats.", "note": "This is one small glass. Its step scatters from glass to glass by 0.6 to 1.2 V, depending on the layer, so only the mean of many is a prediction. A state's shares are as the DFT code divides it among the atoms, and another division would give other shares.", "zero_of_the_shifts": "The blank only adds HfO₂ to HfO₂, which should shift nothing, yet its vacuum step lies 0.26 ± 0.05 V from that of the stack with no layer, for an unknown cause. So the zero of these shifts is unsure by about that much, and those from the blank were mostly more negative than the measured ones.", "threshold_shift_of_all_cells_V": {"mean": -0.477, "standard_error": 0.052, "cells": 123, "mean_from_the_stack_with_no_layer": -0.204}, "r2SCAN": {"vacuum_step_hafnia_less_silica_eV": -0.75, "slab_gap_eV": 0.618, "highest_filled_state_shares": {"O": 0.93, "Si": 0.01, "Hf": 0.04, "Nb": 0.01, "Ce": 0.01}, "lowest_empty_state_shares": {"O": 0.03, "Si": 0.0, "Hf": 0.0, "Nb": 0.0, "Ce": 0.97}, "threshold_shift_V": -0.201, "largest_force_left_eV_per_angstrom": 0.109, "dopants": {"Ce": {"effective_coordination_number": 4.45, "oxygen_bond_angstrom": 2.176, "share_of_its_oxygens_on_Si": 0.28, "share_of_its_oxygens_on_Hf": 0.56}, "Nb": {"effective_coordination_number": 4.65, "oxygen_bond_angstrom": 1.924, "share_of_its_oxygens_on_Si": 0.15, "share_of_its_oxygens_on_Hf": 0.7}}, "Si_O_Si_bridges": 42, "oxygens_on_one_Si": 12, "O_O_bonds": 0}, "structure_from_the_learned_potentials": {"cell_angstrom": [10.5, 10.5, 30.0], "elements": "O O O O Si O O Si O O O Si O O Si O O Si O O O O O O O O O O Si O Si O Si O O Si O Si O O O O Si O Si O O Si O O Si Si Si O O Si O O O O O Si Si O Si Si O Si Si Si O O O O O O O O O O Hf Hf Hf Hf Hf O Hf O O Hf Hf O O O O O O O O Hf O O O Hf Hf O Hf O O Hf Hf O Hf O O Hf O O O O O O Hf O O Hf Hf Hf O O Hf Hf Hf O Hf O O O O O O O O O O O O O O Nb Ce O O O Nb O O Ce O Nb Ce O O O Ce O Nb O O O", "tags": "01000010101100001000110010110110011101110110101010101000111111100011011021212121222121112212122222112212122111122221211112211211211122221111122111111111111111111111111111", "positions_angstrom": [[1.927, 1.31, 7.798], [6.409, 0.042, 15.108], [3.949, 4.829, 6.027], [0.362, 1.265, 5.677], [1.901, 1.433, 6.165], [4.692, 8.739, 5.543], [9.832, 6.617, 14.395], [2.369, 4.428, 6.157], [1.552, 1.105, 12.226], [0.579, 6.617, 7.601], [0.98, 6.823, 11.685], [8.954, 5.491, 13.662], [9.398, 4.539, 7.378], [5.057, 4.369, 8.228], [8.849, 8.543, 6.223], [2.846, 0.21, 5.651], [5.697, 8.792, 17.15], [0.757, 1.27, 8.914], [10.086, 7.746, 5.501], [2.122, 8.178, 6.022], [7.495, 8.436, 13.966], [9.201, 5.528, 11.954], [7.41, 8.107, 5.59], [7.438, 3.297, 8.603], [5.671, 5.374, 10.519], [5.612, 6.641, 6.836], [4.833, 7.982, 9.782], [3.23, 6.261, 12.314], [5.364, 5.053, 6.797], [9.792, 2.527, 12.05], [2.9, 4.683, 11.823], [6.166, 9.104, 7.661], [8.04, 3.655, 7.126], [1.496, 3.93, 12.093], [10.375, 5.224, 9.71], [8.459, 8.302, 9.394], [9.86, 1.13, 8.11], [2.326, 0.09, 11.257], [4.985, 2.766, 10.149], [0.373, 2.614, 9.704], [2.357, 2.89, 5.603], [9.691, 7.706, 10.234], [6.096, 8.5, 13.174], [6.804, 4.389, 6.316], [0.842, 2.506, 12.639], [1.598, 4.3, 7.612], [8.113, 9.74, 10.121], [5.981, 8.136, 6.353], [6.79, 1.344, 11.092], [1.528, 5.65, 5.402], [5.195, 1.238, 10.529], [9.491, 1.085, 6.523], [4.706, 4.282, 9.766], [8.904, 10.156, 6.071], [3.611, 9.394, 7.849], [0.962, 7.053, 6.084], [4.059, 3.896, 12.608], [2.51, 9.002, 11.637], [7.262, 7.265, 9.758], [1.39, 0.124, 9.901], [3.193, 4.67, 10.207], [7.518, 10.415, 11.522], [5.887, 6.988, 10.554], [8.875, 8.168, 7.797], [4.966, 9.235, 8.74], [0.256, 5.11, 8.116], [5.852, 7.2, 12.18], [10.176, 6.348, 10.929], [3.306, 9.262, 6.249], [2.218, 7.583, 12.401], [5.334, 0.168, 9.345], [8.444, 2.309, 6.303], [2.524, 6.564, 24.536], [4.536, 4.964, 18.736], [2.52, 1.314, 24.539], [6.176, 9.625, 12.007], [6.022, 9.004, 24.594], [0.339, 3.393, 19.73], [4.269, 1.354, 22.584], [3.031, 3.513, 16.874], [9.522, 5.192, 23.064], [4.272, 2.607, 24.168], [0.773, 7.856, 24.166], [7.684, 1.399, 20.417], [7.771, 7.857, 24.166], [8.073, 8.314, 19.427], [0.929, 6.692, 20.494], [10.258, 9.381, 14.606], [7.771, 1.356, 22.584], [0.772, 2.606, 24.167], [2.35, 8.836, 18.592], [2.522, 9.004, 24.598], [4.649, 5.667, 15.753], [0.773, 4.078, 22.778], [0.768, 1.355, 22.582], [2.522, 3.755, 24.596], [9.52, 6.561, 24.536], [7.769, 6.606, 22.582], [0.832, 1.834, 16.787], [6.454, 1.992, 15.777], [6.02, 6.563, 24.536], [9.522, 3.752, 24.59], [3.074, 2.057, 19.187], [2.524, 10.442, 23.069], [7.594, 6.665, 20.463], [6.022, 1.314, 24.539], [6.022, 5.193, 23.065], [2.481, 5.368, 20.938], [8.521, 1.399, 15.415], [6.288, 4.001, 19.081], [0.739, 7.595, 15.346], [7.771, 9.329, 22.778], [6.022, 10.443, 23.069], [9.522, 9.001, 24.59], [6.022, 3.754, 24.593], [4.283, 1.022, 20.409], [4.27, 6.604, 22.579], [9.479, 0.444, 20.774], [9.309, 4.074, 14.272], [3.295, 7.005, 18.206], [6.039, 5.3, 20.913], [4.272, 4.077, 22.779], [4.271, 7.855, 24.166], [6.491, 3.097, 17.376], [6.093, 3.192, 14.351], [7.772, 2.607, 24.167], [4.11, 6.396, 20.189], [6.224, 9.299, 19.061], [4.272, 9.327, 22.78], [2.527, 0.234, 21.051], [10.033, 2.734, 15.571], [2.675, 1.511, 17.272], [9.523, 10.442, 23.067], [0.776, 9.329, 22.78], [2.522, 5.192, 23.066], [7.771, 4.079, 22.777], [5.737, 7.678, 20.143], [4.244, 9.988, 19.081], [1.344, 0.168, 18.589], [6.105, 10.473, 20.91], [0.937, 2.47, 14.221], [9.522, 1.31, 24.539], [0.771, 6.603, 22.582], [8.226, 3.179, 19.748], [8.506, 0.083, 12.749], [1.832, 6.016, 16.094], [7.768, 5.496, 18.833], [0.408, 5.865, 18.735], [3.842, 0.72, 11.256], [8.544, 9.913, 14.711], [0.954, 1.524, 20.267], [2.7, 7.88, 20.424], [8.539, 9.305, 16.548], [9.558, 3.97, 17.137], [3.328, 5.345, 16.977], [5.78, 2.424, 20.226], [7.546, 0.343, 18.72], [5.396, 5.072, 13.786], [0.429, 8.475, 19.711], [4.806, 9.691, 15.852], [8.844, 3.106, 10.341], [2.048, 7.923, 13.942], [3.06, 9.788, 16.668], [4.831, 8.627, 14.193], [9.634, 9.524, 18.318], [7.363, 5.705, 13.792], [9.608, 4.532, 18.856], [9.485, 5.762, 20.903], [4.565, 1.188, 16.255], [0.784, 8.426, 17.19]]}, "structure_after_r2SCAN": {"cell_angstrom": [10.5, 10.5, 30.0], "elements": "O O O O Si O O Si O O O Si O O Si O O Si O O O O O O O O O O Si O Si O Si O O Si O Si O O O O Si O Si O O Si O O Si Si Si O O Si O O O O O Si Si O Si Si O Si Si Si O O O O O O O O O O Hf Hf Hf Hf Hf O Hf O O Hf Hf O O O O O O O O Hf O O O Hf Hf O Hf O O Hf Hf O Hf O O Hf O O O O O O Hf O O Hf Hf Hf O O Hf Hf Hf O Hf O O O O O O O O O O O O O O Nb Ce O O O Nb O O Ce O Nb Ce O O O Ce O Nb O O O", "tags": "01000010101100001000110010110110011101110110101010101000111111100011011021212121222121112212122222112212122111122221211112211211211122221111122111111111111111111111111111", "positions_angstrom": [[1.927, 1.31, 7.798], [6.266, -0.066, 15.05], [3.949, 4.829, 6.027], [0.362, 1.265, 5.677], [1.901, 1.433, 6.165], [4.692, 8.739, 5.543], [9.739, 6.576, 14.309], [2.369, 4.428, 6.157], [1.531, 1.158, 12.222], [0.579, 6.617, 7.601], [0.872, 6.852, 11.753], [8.853, 5.441, 13.612], [9.398, 4.539, 7.378], [5.057, 4.369, 8.228], [8.849, 8.543, 6.223], [2.846, 0.21, 5.651], [5.514, 8.694, 17.09], [0.757, 1.27, 8.914], [10.086, 7.746, 5.501], [2.122, 8.178, 6.022], [7.441, 8.385, 13.88], [9.126, 5.476, 11.892], [7.41, 8.107, 5.59], [7.438, 3.297, 8.603], [5.636, 5.358, 10.49], [5.612, 6.641, 6.836], [4.81, 7.974, 9.761], [3.153, 6.286, 12.254], [5.364, 5.053, 6.797], [9.766, 2.517, 12.018], [2.847, 4.713, 11.77], [6.166, 9.104, 7.661], [8.04, 3.655, 7.126], [1.428, 3.978, 12.032], [10.374, 5.23, 9.709], [8.419, 8.294, 9.377], [9.86, 1.13, 8.11], [2.288, 0.106, 11.277], [4.92, 2.754, 10.129], [0.354, 2.635, 9.678], [2.357, 2.89, 5.603], [9.645, 7.694, 10.221], [6.029, 8.469, 13.121], [6.804, 4.389, 6.316], [0.824, 2.559, 12.629], [1.598, 4.3, 7.612], [8.056, 9.729, 10.091], [5.981, 8.136, 6.353], [6.744, 1.343, 11.084], [1.528, 5.65, 5.402], [5.157, 1.235, 10.526], [9.491, 1.085, 6.523], [4.662, 4.275, 9.753], [8.904, 10.156, 6.071], [3.611, 9.394, 7.849], [0.962, 7.053, 6.084], [3.992, 3.912, 12.545], [2.424, 9.026, 11.676], [7.234, 7.233, 9.725], [1.355, 0.136, 9.916], [3.144, 4.687, 10.153], [7.462, 10.401, 11.498], [5.854, 6.966, 10.523], [8.875, 8.168, 7.797], [4.966, 9.235, 8.74], [0.256, 5.11, 8.116], [5.807, 7.171, 12.134], [10.126, 6.347, 10.931], [3.306, 9.262, 6.249], [2.145, 7.597, 12.422], [5.305, 0.177, 9.332], [8.444, 2.309, 6.303], [2.273, 6.353, 24.498], [4.32, 4.79, 18.698], [2.269, 1.103, 24.501], [6.112, 9.615, 11.97], [5.771, 8.793, 24.557], [0.12, 3.203, 19.637], [4.018, 1.143, 22.547], [2.795, 3.378, 16.867], [9.272, 4.982, 23.027], [4.021, 2.396, 24.131], [0.522, 7.645, 24.128], [7.446, 1.204, 20.384], [7.52, 7.646, 24.128], [7.841, 8.104, 19.375], [0.696, 6.495, 20.467], [10.17, 9.352, 14.607], [7.52, 1.146, 22.546], [0.521, 2.395, 24.129], [2.15, 8.685, 18.613], [2.272, 8.793, 24.56], [4.469, 5.535, 15.779], [0.523, 3.867, 22.74], [0.517, 1.144, 22.545], [2.272, 3.544, 24.558], [9.27, 6.35, 24.499], [7.518, 6.395, 22.544], [0.66, 1.647, 16.664], [6.283, 1.882, 15.694], [5.769, 6.352, 24.498], [9.271, 3.541, 24.552], [2.841, 1.864, 19.163], [2.274, 10.232, 23.032], [7.349, 6.462, 20.427], [5.771, 1.103, 24.501], [5.771, 4.982, 23.028], [2.234, 5.165, 20.888], [8.375, 1.327, 15.34], [6.056, 3.806, 19.041], [0.623, 7.537, 15.309], [7.521, 9.118, 22.741], [5.771, 10.232, 23.031], [9.272, 8.79, 24.552], [5.772, 3.544, 24.555], [4.048, 0.832, 20.38], [4.019, 6.393, 22.542], [9.249, 0.258, 20.718], [9.181, 4.013, 14.206], [3.064, 6.842, 18.192], [5.802, 5.097, 20.875], [4.021, 3.866, 22.741], [4.021, 7.644, 24.129], [6.297, 2.91, 17.335], [5.971, 3.149, 14.306], [7.522, 2.396, 24.129], [3.882, 6.193, 20.173], [5.993, 9.104, 19.033], [4.021, 9.116, 22.742], [2.296, 0.021, 21.006], [9.896, 2.654, 15.514], [2.48, 1.356, 17.222], [9.273, 10.231, 23.029], [0.525, 9.118, 22.742], [2.272, 4.981, 23.028], [7.521, 3.868, 22.74], [5.504, 7.48, 20.105], [4.013, 9.805, 19.045], [1.106, 0.012, 18.54], [5.865, 10.272, 20.866], [0.894, 2.565, 14.205], [9.272, 1.099, 24.501], [0.52, 6.392, 22.544], [7.999, 2.972, 19.696], [8.462, 0.065, 12.709], [1.656, 5.914, 16.016], [7.526, 5.305, 18.796], [0.152, 5.698, 18.696], [3.813, 0.701, 11.262], [8.442, 9.861, 14.677], [0.727, 1.33, 20.252], [2.477, 7.677, 20.414], [8.366, 9.164, 16.471], [9.335, 3.794, 17.088], [3.106, 5.208, 16.961], [5.55, 2.224, 20.179], [7.325, 0.137, 18.694], [5.284, 5.061, 13.827], [0.232, 8.294, 19.692], [4.629, 9.591, 15.784], [8.87, 3.17, 10.339], [2.002, 7.9, 13.972], [2.894, 9.663, 16.618], [4.752, 8.51, 14.125], [9.413, 9.312, 18.294], [7.267, 5.663, 13.722], [9.366, 4.347, 18.822], [9.241, 5.537, 20.86], [4.384, 1.074, 16.166], [0.601, 8.283, 17.177]]}, "run_times": ["melt and quench of 2 cells with the learned potential PET-MAD, 64 runs (170 atoms): 2,594 to 6,460 s each on 4 vCPUs (AMD EPYC, Intel Xeon).", "r²SCAN relaxation, 128 runs (170 atoms): 470 to 13,228 s each on 16 vCPUs (AMD EPYC, Intel Xeon).", "HSE06 single point, 4 runs (170 atoms): 803 to 1,091 s each on 16 vCPUs (AMD EPYC)."]}